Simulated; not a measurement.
{"formula": "Sr2Cu(BO3)2", "space_group": "C2/m", "property": "relaxed structure and formation energy", "method": {"name": "r²SCAN", "program": "dft", "known_error": "On oxides and halides in our tests, it missed measured formation enthalpies by 0.07 eV per atom and volumes by 1% on average. Its competing phases and elements may have used any of our builds. Put on one zero, their energies agreed within 0.13 meV per atom in nine of ten, but about one magnetic run in fifty ended in another state."}, "notes": ["A learned potential took the relaxation's first steps, and DFT finished it. No distortion of lower symmetry was looked for, except any that an order of spins or orbitals brings, so the crystal may be unstable against one.", "The hull is built from a list of measured and predicted phases of these elements, in the same method. Most of those were relaxed by a learned potential and then loosely by DFT, which in a few left the potential's cell as it was.", "In our tests the cohesive energies of 22 transition metals missed by 0.4 eV per atom on average, and a compound carries its elements' errors in proportion.", "A label such as O1 counts that element's sites, in the structure's order.", "The formation energy is relative to fcc Sr (ferromagnetic in r²SCAN, unlike the real metal; the moments lower that metal by about 8 meV per Sr atom), fcc Cu, α-rhombohedral B and O₂ molecules.", "Its gap is called direct or indirect in the zone of the magnetic cell, which is twice as large as the crystal's primitive cell and folds its bands.", "r²SCAN can choose the wrong magnetic order, or give one to a crystal that really has none."], "caution": "Some of these results are doubtful; see the notes after them.", "values": {"formation_energy_eV_per_atom": -2.616, "energy_above_hull_meV_per_atom": 7, "cohesive_energy_eV_per_atom": 5.97, "band_gap_eV": 1.83, "gap_is_direct": false, "least_direct_gap_eV": 1.85, "density_g_per_cm3": 4.52, "volume_Å3_per_atom": 11.9, "magnetic_order": "antiferromagnetic", "kind_of_order_is_decided_in_this_method": true, "net_moment_μB_per_formula_unit": 0.0, "dimensions_of_bonding": 3, "is_polar": false, "nearest_neighbours_Å": {"B–O": 1.35, "Cu–O": 1.94, "Sr–O": 2.51}, "neighbours": {"Sr": "9 O at 2.51 to 2.94 Å", "Cu": "4 O at 1.94 Å [CuO₄ square, angles 84 to 96°]", "B": "3 O (1 at 1.35 and 2 at 1.39 Å)", "O1": "1 B at 1.35 Å and 3 Sr (1 at 2.51 and 2 at 2.66 Å)", "O2": "1 B at 1.39 Å, 1 Cu at 1.94 Å (B–O–Cu 120°) and 3 Sr (1 at 2.62, 1 at 2.63 and 1 at 2.94 Å)"}, "shortest_distances_of_other_pairs_Å": {"Sr–B": 3.08, "Sr–Cu": 3.19, "Sr–Sr": 3.6}, "lowest_mixture_of_other_formulas": [{"formula": "Sr3(BO3)2", "space_group": "R-3c", "share_of_atoms": 0.5, "formation_energy_eV_per_atom": -3.097, "structure_is_from": "the Materials Project"}, {"formula": "SrB2O4", "space_group": "P2_1/c", "share_of_atoms": 0.318, "formation_energy_eV_per_atom": -2.923, "structure_is_by_analogy": true}, {"formula": "CuO", "space_group": "C2/c", "share_of_atoms": 0.182, "formation_energy_eV_per_atom": -0.771, "structure_is_from": "the Materials Project"}], "energy_above_that_mixture_meV_per_atom": 2}, "measured": ["Measured on Sr2CuB2O6 (P21/c): volume 12.26 Å³/atom (diffraction)."], "structure": {"cell": {"a": 9.948, "b": 4.978, "c": 5.874, "beta": 115.84}, "sites": [["Sr", "4i", 0.1987, 0, 0.6962], ["Cu", "2a", 0, 0, 0], ["B", "4i", 0.4762, 0, 0.235], ["O", "4i", 0.3283, 0, 0.1711], ["O", "8j", 0.0575, 0.2627, 0.2713]], "relaxed_in": "r²SCAN", "before_relaxation": {"source": "a calculated one from the Alexandria database", "space_group": "C2/m", "cell": {"a": 10.412, "b": 4.987, "c": 5.969, "beta": 117.04}, "sites": [["Sr", "4i", 0.1996, 0, 0.7017], ["Cu", "2a", 0, 0, 0], ["B", "4i", 0.4869, 0, 0.2373], ["O", "4i", 0.3436, 0, 0.1716], ["O", "8j", 0.0675, 0.2636, 0.2747]]}}, "notes_on_the_results": {"notes": ["Through its 9 O, Sr shares a face with 1 Sr, edges with 4 Sr, 2 Cu and 3 B, and corners with 6 Sr, 2 Cu and 3 B. Through its 4 O, Cu shares edges with 4 Sr, and corners with 4 Sr and 4 B. Through its 3 O, B shares edges with 3 Sr, and corners with 3 Sr and 2 Cu.", "The crystal lies 7 meV per atom above another structure of this formula, a measured one (COD 1510650) in space group P2_1/c. That structure has a formation energy of −2.623 eV per atom and 12.3 Å³ per atom, and is listed with 22 atoms in its primitive cell. On its own mesh of k-points, that structure's gap is 1.6 eV in r²SCAN (a full calculation may find another magnetic order, and a gap that differs by about 1 eV).", "The SrB₂O₄ in the mixture lies 7 meV per atom below a measured form, which is in space group Pbcn (COD 2004652).", "Without a U, the gap in r²SCAN of a compound with moments on an open d shell can be several times too narrow."]}, "run_times": {"relaxation_and_ground_state": ["The learned potential PET-MAD, first guess at the structure, which DFT may not use (11 atoms): 16 s on 4 vCPUs (Intel Xeon).", "r²SCAN single point, 6 runs (11 atoms): from 11 s (144 k-points, light settings) to 20 s (180 k-points, spin-polarised, light settings) on 4 vCPUs (AMD EPYC), summing to 95 s.", "r²SCAN single point, 8 runs (spin-polarised): from 8 s (22 atoms, 98 k-points, light settings) to 28 s (22 atoms, 160 k-points) on 16 vCPUs, summing to 1.7 min.", "r²SCAN relaxation, 2 runs (spin-polarised): 13 s (11 atoms, 135 k-points, 7 steps) and 14 s (22 atoms, 40 k-points, 6 steps) on 16 vCPUs (AMD EPYC).", "r²SCAN single point with band energies, 3 runs (22 atoms, 160 k-points, spin-polarised): from 22 s (bands at 15 k-points) to 41 s (bands at 144 k-points) on 16 vCPUs (AMD EPYC), summing to 94 s.", "Together these used 66 vCPU-minutes."]}}